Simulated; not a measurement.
{"material": "amorphous SiO₂/largely crystalline HfO₂ with an oxide layer of 50% La and 50% Li", "family": "dipole layers between amorphous silica and largely crystalline hafnia", "design": {"dopant": "La", "codopant": "Li", "share": 50}, "added_cations_1e14_per_cm2": {"La": 3.63, "Li": 3.63}, "method": "Learned potentials made this structure. NEP89 quenched the two films, and PET-MAD relaxed them, and then, with every mass set to 25 u, melted the middle of the stack at 5000 K, held it at 3200 K for 4.5 ps, cooled it to 1400 K in 9 ps and then to 100 K, and relaxed it. r²SCAN at 500 eV (PAW, Γ point, dipole correction) then relaxed it for up to 12 steps, towards 0.12 eV/Å. Atoms tagged 0 stayed where the potentials put them, and those tagged 2 moved as one body. The undoped stacks' and crystalline oxides' values were calculated beforehand in the DFT code, with the same PAW files. A threshold shift is the vacuum step of a blank, which is the same stack with a layer of HfO₂, less this stack's.", "check_against_measurements": "This method missed its check: for six elements, differences between mean shifts were 0.32 V off, where 0.25 was allowed and predicting no change gives 0.44. That supports a large change's direction, and not its size. The other quantities are unchecked. No measured shift was compared for Li.", "limits": "There is no silicon channel, gate metal or fixed charge, and the layer was put at the interface by hand. The potentials have no explicit long-range electrostatics. PET-MAD's energies favour large dipoles more than r²SCAN's do, so it probably exaggerates differences between layers. The slab's free faces can set its gap. The melt's height is fixed by an assumed volume for each oxide, which the added thickness mostly repeats.", "note": "This is one small glass. Its step scatters from glass to glass by 0.6 to 1.2 V, depending on the layer, so only the mean of many is a prediction. A state's shares are as the DFT code divides it among the atoms, and another division would give other shares.", "zero_of_the_shifts": "The blank only adds HfO₂ to HfO₂, which should shift nothing, yet its vacuum step lies 0.26 ± 0.05 V from that of the stack with no layer, for an unknown cause. So the zero of these shifts is unsure by about that much, and those from the blank were mostly more negative than the measured ones.", "threshold_shift_of_all_cells_V": {"mean": -0.989, "standard_error": 0.079, "cells": 128, "mean_from_the_stack_with_no_layer": -0.724}, "r2SCAN": {"vacuum_step_hafnia_less_silica_eV": 0.101, "slab_gap_eV": 3.586, "highest_filled_state_shares": {"O": 0.93, "Si": 0.0, "Hf": 0.04, "La": 0.03, "Li": 0.0}, "lowest_empty_state_shares": {"O": 0.71, "Si": 0.23, "Hf": 0.01, "La": 0.01, "Li": 0.05}, "threshold_shift_V": -1.797, "largest_force_left_eV_per_angstrom": 0.111, "dopants": {"La": {"effective_coordination_number": 5.22, "oxygen_bond_angstrom": 2.397, "share_of_its_oxygens_on_Si": 0.4, "share_of_its_oxygens_on_Hf": 0.7}, "Li": {"effective_coordination_number": 3.01, "oxygen_bond_angstrom": 1.982, "share_of_its_oxygens_on_Si": 0.85, "share_of_its_oxygens_on_Hf": 0.31}}, "Si_O_Si_bridges": 42, "oxygens_on_one_Si": 12, "O_O_bonds": 0}, "structure_from_the_learned_potentials": {"cell_angstrom": [10.5, 10.5, 28.0], "elements": "O O O O O Si Si O O O O O O O Si O O Si O O O Si Si Si Si O O Si O O O Si O Si O O O O O O O Si O O O Si O Si O O Si Si O O Si O Si O O Si Si O O O Si O Si O O Si O Si O O O O Hf Hf O Hf Hf O O O O O O O O Hf O O Hf Hf O Hf O Hf Hf O O O Hf O Hf Hf O Hf O Hf O O O O Hf O Hf Hf O Hf O Hf O Hf O O O O O O O O O O O O O O O Hf Hf Hf O O O La La Li O La O Li O O Li La O Li O O", "tags": "0001000011000001111000010111010011111001001001101011111011010011100111102112122122111112222121222111112112221121221212221112111222121122212121121111111111111111", "positions_angstrom": [[8.595, 2.858, 5.013], [7.49, 2.323, 7.324], [4.572, 2.184, 7.608], [2.639, 0.476, 13.842], [8.938, 7.068, 8.265], [7.246, 3.088, 5.914], [4.482, 1.883, 6.019], [7.182, 4.684, 6.197], [5.22, 2.667, 12.68], [3.46, 0.674, 9.535], [0.291, 10.341, 7.678], [3.583, 8.041, 5.561], [9.866, 8.601, 5.972], [5.073, 6.066, 6.126], [10.054, 2.414, 5.616], [9.76, 4.036, 11.779], [3.063, 6.822, 11.084], [4.893, 1.397, 9.03], [4.972, 0.876, 17.394], [5.875, 2.416, 5.335], [7.478, 7.368, 6.163], [3.532, 6.531, 6.166], [8.811, 2.454, 8.246], [5.975, 9.397, 10.26], [6.568, 6.095, 6.7], [8.811, 3.721, 9.246], [7.206, 0.97, 13.666], [10.268, 3.528, 13.314], [2.935, 6.519, 7.686], [2.954, 4.498, 9.906], [10.207, 0.818, 5.278], [3.209, 9.513, 6.149], [5.04, 2.614, 10.07], [10.258, 9.14, 11.564], [1.974, 8.849, 9.916], [0.411, 4.706, 14.155], [9.0, 1.149, 9.159], [2.65, 5.409, 5.352], [6.499, 6.269, 8.321], [6.034, 0.258, 9.243], [4.184, 0.282, 5.774], [2.167, 3.931, 5.893], [1.191, 6.218, 9.383], [8.343, 9.506, 7.79], [10.048, 2.59, 7.226], [7.678, 6.844, 9.302], [7.276, 3.441, 11.359], [9.527, 10.202, 8.688], [8.129, 5.851, 10.504], [0.786, 3.398, 5.189], [3.499, 5.285, 11.337], [1.088, 0.632, 13.419], [9.863, 9.353, 9.987], [4.57, 8.741, 9.79], [1.655, 7.358, 10.471], [2.064, 4.099, 7.527], [3.269, 9.531, 9.304], [0.771, 10.331, 12.005], [1.741, 9.798, 5.554], [8.553, 4.284, 10.75], [8.673, 8.107, 6.996], [3.147, 9.31, 7.751], [0.551, 7.655, 11.606], [5.957, 9.709, 11.803], [6.76, 6.213, 14.585], [3.262, 2.797, 5.488], [2.335, 5.307, 8.598], [7.114, 8.215, 10.001], [0.138, 10.475, 14.561], [5.64, 3.44, 11.345], [8.969, 8.992, 12.441], [0.245, 10.005, 6.088], [3.967, 2.724, 22.92], [4.991, 2.734, 19.254], [10.29, 4.502, 17.236], [1.525, 2.724, 22.981], [9.083, 0.777, 18.873], [2.674, 4.473, 22.555], [9.175, 7.973, 20.966], [7.009, 2.914, 13.873], [0.086, 6.222, 21.456], [9.215, 9.728, 22.916], [5.101, 6.068, 19.328], [10.407, 6.236, 19.31], [2.919, 4.833, 12.736], [5.085, 9.766, 19.363], [2.688, 6.382, 18.547], [9.215, 2.728, 22.919], [6.773, 2.725, 22.973], [2.673, 0.973, 22.554], [6.454, 0.976, 21.155], [8.334, 8.995, 16.955], [7.92, 4.475, 22.547], [3.636, 4.442, 18.866], [1.525, 9.722, 22.979], [0.088, 2.725, 21.45], [9.177, 0.981, 20.963], [1.039, 2.722, 17.772], [3.59, 0.869, 18.801], [7.506, 1.248, 17.699], [2.396, 2.739, 19.277], [7.754, 5.854, 15.864], [2.674, 7.972, 22.556], [2.361, 1.312, 17.189], [1.212, 6.094, 17.192], [5.336, 6.226, 21.446], [6.45, 4.476, 21.156], [7.921, 7.974, 22.548], [7.132, 7.577, 13.863], [6.061, 2.619, 17.441], [3.927, 0.976, 20.969], [6.12, 9.854, 15.575], [6.774, 6.226, 22.972], [3.967, 9.728, 22.926], [9.185, 8.122, 18.664], [3.925, 7.979, 20.969], [4.02, 7.965, 18.896], [7.924, 0.976, 22.546], [1.202, 0.974, 21.165], [0.089, 9.723, 21.45], [6.65, 4.934, 13.605], [9.068, 4.732, 18.872], [10.046, 2.778, 19.298], [5.336, 2.725, 21.447], [7.934, 6.485, 18.62], [4.9, 4.452, 17.285], [7.837, 9.661, 19.229], [1.2, 4.476, 21.169], [1.527, 6.223, 22.987], [3.97, 6.226, 22.923], [2.343, 4.206, 17.145], [6.775, 9.726, 22.974], [2.778, 9.461, 18.37], [10.427, 9.75, 19.258], [9.172, 4.481, 20.964], [3.923, 4.479, 20.966], [9.215, 6.224, 22.928], [7.376, 4.076, 18.016], [1.202, 7.969, 21.167], [6.467, 9.804, 17.578], [5.336, 9.726, 21.45], [6.338, 5.977, 17.403], [0.172, 7.798, 17.195], [6.452, 7.976, 21.157], [10.276, 1.17, 17.279], [3.682, 4.662, 15.057], [1.172, 9.899, 16.613], [2.799, 2.526, 10.301], [5.557, 7.909, 17.593], [5.014, 0.217, 13.796], [5.345, 6.233, 15.455], [9.347, 4.722, 15.445], [2.172, 6.4, 15.515], [0.716, 2.215, 13.088], [1.399, 6.113, 13.678], [8.296, 9.595, 14.617], [5.835, 2.793, 15.449], [7.393, 8.071, 12.124], [5.086, 4.956, 11.185], [8.951, 3.156, 14.2]]}, "structure_after_r2SCAN": {"cell_angstrom": [10.5, 10.5, 28.0], "elements": "O O O O O Si Si O O O O O O O Si O O Si O O O Si Si Si Si O O Si O O O Si O Si O O O O O O O Si O O O Si O Si O O Si Si O O Si O Si O O Si Si O O O Si O Si O O Si O Si O O O O Hf Hf O Hf Hf O O O O O O O O Hf O O Hf Hf O Hf O Hf Hf O O O Hf O Hf Hf O Hf O Hf O O O O Hf O Hf Hf O Hf O Hf O Hf O O O O O O O O O O O O O O O Hf Hf Hf O O O La La Li O La O Li O O Li La O Li O O", "tags": "0001000011000001111000010111010011111001001001101011111011010011100111102112122122111112222121222111112112221121221212221112111222121122212121121111111111111111", "positions_angstrom": [[8.595, 2.858, 5.013], [7.49, 2.323, 7.324], [4.572, 2.184, 7.608], [2.616, 0.551, 13.792], [8.938, 7.068, 8.265], [7.246, 3.088, 5.914], [4.482, 1.883, 6.019], [7.182, 4.684, 6.197], [5.199, 2.712, 12.651], [3.459, 0.677, 9.542], [0.291, 10.341, 7.678], [3.583, 8.041, 5.561], [9.866, 8.601, 5.972], [5.073, 6.066, 6.126], [10.054, 2.414, 5.616], [9.763, 4.074, 11.737], [3.063, 6.837, 11.061], [4.886, 1.409, 9.033], [4.941, 0.997, 17.349], [5.875, 2.416, 5.335], [7.478, 7.368, 6.163], [3.532, 6.531, 6.166], [8.811, 2.454, 8.246], [5.974, 9.414, 10.237], [6.568, 6.095, 6.7], [8.808, 3.733, 9.224], [7.16, 1.036, 13.643], [10.248, 3.567, 13.275], [2.935, 6.519, 7.686], [2.944, 4.503, 9.901], [10.207, 0.818, 5.278], [3.209, 9.513, 6.149], [5.028, 2.637, 10.052], [10.264, 9.155, 11.547], [1.976, 8.855, 9.906], [0.409, 4.73, 14.119], [9.007, 1.151, 9.159], [2.65, 5.409, 5.352], [6.499, 6.269, 8.321], [6.029, 0.272, 9.222], [4.184, 0.282, 5.774], [2.167, 3.931, 5.893], [1.186, 6.225, 9.37], [8.343, 9.506, 7.79], [10.048, 2.59, 7.226], [7.674, 6.858, 9.3], [7.264, 3.463, 11.32], [9.527, 10.202, 8.688], [8.12, 5.865, 10.493], [0.786, 3.398, 5.189], [3.494, 5.299, 11.321], [1.066, 0.674, 13.371], [9.875, 9.339, 9.965], [4.58, 8.74, 9.764], [1.65, 7.366, 10.458], [2.064, 4.099, 7.527], [3.274, 9.535, 9.302], [0.784, 10.348, 11.963], [1.741, 9.798, 5.554], [8.545, 4.302, 10.727], [8.673, 8.107, 6.996], [3.147, 9.31, 7.751], [0.549, 7.668, 11.594], [5.949, 9.722, 11.777], [6.744, 6.281, 14.536], [3.262, 2.797, 5.488], [2.335, 5.307, 8.598], [7.116, 8.238, 9.974], [0.115, 10.519, 14.506], [5.631, 3.478, 11.318], [8.969, 9.041, 12.412], [0.245, 10.005, 6.088], [3.92, 2.848, 22.87], [4.949, 2.857, 19.206], [10.254, 4.62, 17.188], [1.479, 2.847, 22.93], [9.045, 0.896, 18.824], [2.628, 4.597, 22.504], [9.128, 8.097, 20.916], [6.97, 2.973, 13.86], [0.04, 6.346, 21.406], [9.169, 9.852, 22.866], [5.068, 6.185, 19.275], [10.37, 6.355, 19.261], [2.906, 4.839, 12.707], [5.047, 9.889, 19.312], [2.665, 6.505, 18.476], [9.168, 2.851, 22.868], [6.727, 2.849, 22.923], [2.627, 1.097, 22.503], [6.408, 1.099, 21.105], [8.342, 9.154, 16.925], [7.874, 4.598, 22.497], [3.6, 4.565, 18.824], [1.479, 9.845, 22.929], [0.042, 2.848, 21.4], [9.131, 1.105, 20.912], [1.007, 2.842, 17.738], [3.558, 0.988, 18.753], [7.466, 1.374, 17.672], [2.354, 2.868, 19.243], [7.734, 5.922, 15.812], [2.628, 8.095, 22.506], [2.326, 1.431, 17.158], [1.179, 6.2, 17.134], [5.29, 6.349, 21.396], [6.404, 4.599, 21.106], [7.875, 8.098, 22.498], [7.123, 7.646, 13.818], [6.029, 2.742, 17.416], [3.88, 1.099, 20.918], [6.088, 9.924, 15.552], [6.728, 6.349, 22.921], [3.921, 9.851, 22.875], [9.157, 8.234, 18.626], [3.879, 8.103, 20.919], [3.988, 8.083, 18.849], [7.877, 1.099, 22.495], [1.156, 1.098, 21.114], [0.043, 9.846, 21.399], [6.604, 4.997, 13.562], [9.035, 4.85, 18.825], [10.011, 2.897, 19.252], [5.29, 2.848, 21.397], [7.909, 6.607, 18.551], [4.867, 4.573, 17.244], [7.8, 9.772, 19.192], [1.154, 4.599, 21.118], [1.481, 6.346, 22.936], [3.924, 6.349, 22.872], [2.313, 4.319, 17.099], [6.729, 9.85, 22.924], [2.754, 9.575, 18.31], [10.397, 9.875, 19.193], [9.125, 4.605, 20.913], [3.877, 4.603, 20.916], [9.169, 6.348, 22.877], [7.336, 4.199, 17.996], [1.156, 8.093, 21.117], [6.431, 9.932, 17.552], [5.29, 9.85, 21.4], [6.306, 6.099, 17.364], [0.135, 7.894, 17.142], [6.406, 8.1, 21.107], [10.227, 1.31, 17.228], [3.674, 4.767, 15.042], [1.092, 10.007, 16.626], [2.769, 2.516, 10.362], [5.529, 8.029, 17.554], [4.976, 0.226, 13.767], [5.33, 6.355, 15.405], [9.327, 4.785, 15.408], [2.129, 6.498, 15.447], [0.668, 2.24, 13.015], [1.367, 6.162, 13.653], [8.268, 9.663, 14.588], [5.801, 2.899, 15.426], [7.382, 8.153, 12.099], [5.081, 4.994, 11.144], [8.916, 3.218, 14.144]]}, "run_times": ["melt and quench of 2 cells with the learned potential PET-MAD, 64 runs (160 atoms): 3,018 to 5,734 s each on 4 vCPUs (AMD EPYC, Intel Xeon).", "r²SCAN relaxation, 128 runs (160 atoms): 147 to 932 s each on 16 vCPUs (AMD EPYC, Intel Xeon).", "HSE06 single point, 4 runs (160 atoms): 391 to 880 s each on 16 vCPUs (AMD EPYC, Intel Xeon)."]}